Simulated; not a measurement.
{"formula": "V3CoRu2", "space_group": "P4/mmm", "property": "relaxed structure and formation energy", "method": {"name": "r²SCAN", "program": "dft", "known_error": "On magnetic metals in our tests, it missed measured formation enthalpies by 0.08 eV per atom and volumes by 2% on average. Its competing phases and elements may have used any of our builds. Put on one zero, their energies agreed within 0.13 meV per atom in nine of ten, but about one magnetic run in fifty ended in another state."}, "notes": ["A learned potential took the relaxation's first steps, and DFT finished it. No distortion of lower symmetry was looked for, except any that an order of spins or orbitals brings, so the crystal may be unstable against one.", "The hull is built from a list of measured and predicted phases of these elements, in the same method. Most of those were relaxed by a learned potential and then loosely by DFT, which in a few left the potential's cell as it was.", "In our tests the cohesive energies of 22 transition metals missed by 0.4 eV per atom on average, and a compound carries its elements' errors in proportion.", "The states at the Fermi level are averaged over about 0.1 eV.", "A label such as V1 counts that element's sites, in the structure's order.", "The formation energy is relative to bcc V, ferromagnetic fcc Co (lower in r²SCAN than its usual form) and hcp Ru.", "Our list of phases has no other structure of this formula, so none was compared.", "r²SCAN puts the magnetic metals Cr, Fe and Co too low in energy beside many of their compounds, so one that has been made can seem unstable, most of all where that element is among its competing phases. In our tests, the formation energies of CoSb, Co₂P, Zr₂Co, HfCo₂, FeGe, FeSi and Cr₃Si lay about 0.1 to 0.2 eV per atom above measured ones, but those of Pt's alloys with Cr or Fe (CrPt₃, FePt, FePt₃ and Fe₃Pt) lay about as far below.", "r²SCAN can give a metal moments that are too large, or that the real one lacks, and can choose the wrong order."], "structure": {"cell": {"a": 2.971, "c": 8.81}, "sites": [["V", "1a", 0, 0, 0], ["V", "2g", 0, 0, 0.3449], ["Co", "1d", 0.5, 0.5, 0.5], ["Ru", "2h", 0.5, 0.5, 0.1722]], "relaxed_in": "r²SCAN", "before_relaxation": {"source": "a calculated one from the Alexandria database", "space_group": "P4/mmm", "cell": {"a": 3.004, "c": 8.738}, "sites": [["V", "1a", 0, 0, 0], ["V", "2g", 0, 0, 0.3465], ["Co", "1d", 0.5, 0.5, 0.5], ["Ru", "2h", 0.5, 0.5, 0.1741]]}}, "values": {"formation_energy_eV_per_atom": -0.269, "energy_above_hull_meV_per_atom": 30, "cohesive_energy_eV_per_atom": 5.49, "band_gap_eV": 0.0, "states_at_fermi_level_per_eV_per_atom": 0.84, "unenhanced_sommerfeld_coefficient_mJ_per_K2_per_mol_of_atoms": 1.97, "density_g_per_cm3": 8.84, "volume_Å3_per_atom": 12.96, "magnetic_order": "ferrimagnetic", "kind_of_order_is_decided_in_this_method": true, "net_moment_μB_per_formula_unit": 2.46, "dimensions_of_bonding": 3, "is_polar": false, "nearest_neighbours_Å": {"V–Co": 2.51, "V–Ru": 2.59}, "neighbours": {"V1": "8 Ru at 2.59 Å and 6 V (4 at 2.97 and 2 at 3.04 Å)", "V2": "4 Co at 2.51 Å, 4 Ru at 2.59 Å and 6 V (1 at 2.73, 4 at 2.97 and 1 at 3.04 Å)", "Co": "8 V at 2.51 Å and 2 Ru at 2.89 Å", "Ru": "8 V at 2.59 Å, 1 Co at 2.89 Å and 5 Ru (4 at 2.97 and 1 at 3.03 Å)"}, "shortest_distances_of_other_pairs_Å": {"Co–Co": 2.97}, "lowest_mixture_of_other_formulas": [{"formula": "V5Ru3", "space_group": "Cmmm", "share_of_atoms": 0.75, "formation_energy_eV_per_atom": -0.367, "structure_is_from": "Alexandria"}, {"formula": "Co", "share_of_atoms": 0.167}, {"formula": "V3Ru5", "space_group": "Pbam", "share_of_atoms": 0.083, "formation_energy_eV_per_atom": -0.29, "structure_is_by_analogy": true}], "energy_above_that_mixture_meV_per_atom": 30}, "run_times": {"relaxation_and_ground_state": ["The learned potential PET-OMat, first guess at the structure, which DFT may not use (6 atoms): 9 s on 4 vCPUs (AMD EPYC).", "r²SCAN single point, 13 runs: from 6 s (6 atoms, 392 k-points, light settings) to 56 s (12 atoms, 216 k-points, spin-polarised, light settings) on 4 vCPUs (AMD EPYC), summing to 3.6 min.", "r²SCAN single point, 2 runs (12 atoms, 200 k-points, spin-polarised, light settings): 16 to 17 s each on 16 vCPUs (AMD EPYC).", "r²SCAN relaxation, 3 runs (spin-polarised): from 7 s (6 atoms, 486 k-points, 2 steps) to 28 s (12 atoms, 270 k-points, 6 steps) on 16 vCPUs (AMD EPYC), summing to 45 s.", "r²SCAN single point, 4 runs (12 atoms, spin-polarised, light settings): from 37 s (196 k-points) to 41 s (200 k-points) on 4 vCPUs (AMD EPYC), summing to 2.6 min.", "r²SCAN single point with band energies (6 atoms, 1,152 k-points, bands at 256 k-points, spin-polarised): 9 s on 16 vCPUs (AMD EPYC).", "Together these used 49 vCPU-minutes."]}}